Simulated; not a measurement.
{"formula": "Sc2Pd2Sn", "space_group": "P4/mbm", "property": "relaxed structure and formation energy", "method": {"name": "r²SCAN", "program": "dft", "known_error": "On alloys and other crystals with few anions or none in our tests, it missed measured formation enthalpies by 0.05 eV per atom and volumes by 1.5% on average. Its competing phases and elements may have used any of our builds. Put on one zero, their energies agreed within 0.13 meV per atom in nine of ten, but about one magnetic run in fifty ended in another state."}, "notes": ["A learned potential took the relaxation's first steps, and DFT finished it. No distortion of lower symmetry was looked for, except any that an order of spins or orbitals brings, so the crystal may be unstable against one.", "The values with spin–orbit coupling rest on a further run, with no atom moved. All the others leave it out.", "The hull is built from a list of measured and predicted phases of these elements, in the same method. Most of those were relaxed by a learned potential and then loosely by DFT, which in a few left the potential's cell as it was.", "In our tests the cohesive energies of 22 transition metals missed by 0.4 eV per atom on average, and a compound carries its elements' errors in proportion.", "The states at the Fermi level are averaged over about 0.1 eV.", "The formation energy is relative to hcp Sc (ferromagnetic in r²SCAN, unlike the real metal; the moments lower that metal by about 40 meV per Sc atom), fcc Pd (ferromagnetic in r²SCAN, unlike the real metal; the moments lower that metal by about 10 meV per Pd atom) and grey Sn.", "Our list of phases has no other structure of this formula, so none was compared.", "r²SCAN puts grey tin, the reference for Sn, about 0.1 eV per atom too far below white tin, the metal (against the real difference in Mehl et al., arXiv:2010.07168). So a metal's formation energy can be about 0.1 eV too high for each Sn atom, as our fit to measured intermetallics also finds, with a wide scatter. That changes its energy above the hull only where elemental Sn is a competing phase."], "structure": {"cell": {"a": 7.499, "c": 3.369}, "sites": [["Sc", "4g", 0.1697, 0.6697, 0], ["Pd", "4h", 0.3708, 0.8708, 0.5], ["Sn", "2b", 0, 0, 0.5]], "relaxed_in": "r²SCAN", "before_relaxation": {"source": "a calculated one from the Alexandria database", "space_group": "P4/mbm", "cell": {"a": 7.536, "c": 3.395}, "sites": [["Sc", "4g", 0.1685, 0.6685, 0], ["Pd", "4h", 0.3702, 0.8702, 0.5], ["Sn", "2b", 0, 0, 0.5]]}}, "values": {"formation_energy_eV_per_atom": -0.9, "energy_above_hull_meV_per_atom": 0, "cohesive_energy_eV_per_atom": 4.8, "band_gap_eV": 0.0, "states_at_fermi_level_per_eV_per_atom": 0.59, "unenhanced_sommerfeld_coefficient_mJ_per_K2_per_mol_of_atoms": 1.39, "density_g_per_cm3": 7.39, "volume_Å3_per_atom": 18.94, "magnetic_order": "none", "formation_energy_with_spin_orbit_eV_per_atom": -0.897, "band_gap_with_spin_orbit_eV": 0.0, "states_at_fermi_level_with_spin_orbit_per_eV_per_atom": 0.57, "dimensions_of_bonding": 3, "is_polar": false, "nearest_neighbours_Å": {"Sc–Pd": 2.72, "Pd–Sn": 2.94}, "neighbours": {"Sc": "6 Pd (2 at 2.72 and 4 at 2.82 Å), 4 Sn at 3.25 Å and 2 Sc at 3.37 Å", "Pd": "6 Sc (2 at 2.72 and 4 at 2.82 Å), 1 Pd at 2.74 Å and 2 Sn at 2.94 Å", "Sn": "4 Pd at 2.94 Å, 8 Sc at 3.25 Å and 2 Sn at 3.37 Å"}, "lowest_mixture_of_other_formulas": [{"formula": "ScPdSn", "space_group": "P-62c", "share_of_atoms": 0.6, "formation_energy_eV_per_atom": -0.879, "structure_is_from": "the Materials Project"}, {"formula": "ScPd", "space_group": "Pm-3m", "share_of_atoms": 0.4, "formation_energy_eV_per_atom": -0.908, "structure_is_from": "the Materials Project"}], "energy_above_that_mixture_meV_per_atom": -10}, "notes_on_the_results": {"notes": ["The relaxed crystal is itself among the listed phases, one built by analogy with a form of Sc₂Ni₂Sn.", "No lower state came from starting with parallel or opposed spins."]}, "run_times": {"relaxation_and_ground_state": ["The learned potential PET-MAD, first guess at the structure, which DFT may not use (10 atoms): 12 s on 4 vCPUs (Intel Xeon).", "r²SCAN single point, 8 runs (10 atoms): from 11 s (192 k-points, light settings) to 37 s (192 k-points, spin-polarised, light settings) on 4 vCPUs (Intel Xeon), summing to 2.8 min.", "r²SCAN single point, 3 runs (20 atoms, 96 k-points, spin-polarised, light settings): 7 to 24 s each on 16 vCPUs, summing to 47 s.", "r²SCAN relaxation (10 atoms, 192 k-points, 4 steps): 28 s on 4 vCPUs (Intel Xeon).", "r²SCAN single point with band energies (10 atoms, 224 k-points, bands at 138 k-points): 17 s on 16 vCPUs (Intel Xeon).", "r²SCAN single point with density of states (10 atoms, 108 k-points, 864-point k-mesh for the density of states): 20 s on 4 vCPUs (Intel Xeon).", "r²SCAN+SOC single point with density of states (10 atoms, 108 k-points, 864-point k-mesh for the density of states): 29 s on 16 vCPUs (Intel Xeon).", "Together these used 40 vCPU-minutes."]}}